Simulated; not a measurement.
{"formula": "ThMn4Al8", "space_group": "I4/mmm", "property": "magnetic moments under pressure", "method": {"name": "r²SCAN, from cells of slightly less and more volume with the shape and atoms relaxed, at 0 K", "program": "dft", "known_error": "In our tests of r²SCAN on three strongly magnetic metals, the net moment's fall with pressure was within 12% of the measured one in two of them, but three times too small in YFe₂, and in 29 crystals whose d ln m/d ln V was 1 or more, another meta-GGA found no magnetic order in half, and typically differed by a factor of two in the rest."}, "notes": ["The values leave out spin–orbit coupling.", "The remaining notes are on the crystal's structure and ground state.", "A non-collinear magnetic order, of which none was calculated, may be lower.", "r²SCAN can give a metal moments that are too large, or that the real one lacks, and can choose the wrong order."], "structure": {"cell": {"a": 9, "c": 5.128}, "sites": [["Th", "2a", 0, 0, 0], ["Mn", "8f", 0.25, 0.25, 0.25], ["Al", "8i", 0.3463, 0, 0], ["Al", "8j", 0.2747, 0.5, 0]], "relaxed_in": "r²SCAN", "starting_structure": "a calculated one from the Materials Project"}, "values": {"log_moment_slope_with_log_volume": 1.4, "hydrostatic_bulk_modulus_GPa": 93.1}, "ground_state": {"method": "r²SCAN", "program": "dft", "energy_above_hull_meV_per_atom": 0, "magnetic_order": "antiferromagnetic"}, "notes_on_the_results": {"notes": ["With 2% less and more volume (steps of 0.02 in ln V), and the shape and atoms relaxed, in the same magnetic order, the pressure changes by +1.95 and −1.78 GPa, which is a bulk modulus of 93.1 GPa. Each 1% of volume changes a by 0.29% and c by 0.42%.", "The integral of the spin density's size, which is 1.07 μB per atom, changes by −2.85% when squeezed and by +2.73% when stretched, so d ln m/d ln V is 1.40."]}, "run_times": {"this_property": ["r²SCAN relaxation in a fixed cell, 5 runs (26 atoms, 250 k-points, spin-polarised): from 38 s (2 steps) to 50 s (3 steps) on 16 vCPUs (AMD EPYC), summing to 3.6 min."]}}